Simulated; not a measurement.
{"formula": "Rb2NaMnBr6", "space_group": "Fm-3m", "property": "Bader charges", "method": {"name": "r²SCAN+U+rVV10 (U = 1.7 eV on Mn), with Bader's analysis of the density", "program": "our DFT code", "known_error": "In our tests on over 100 crystals, our DFT code's and VASP's mean charges of an element differed by 0.01 e in the median, and by about 0.3 e at most, in perchlorates, where our DFT code's match a calculation with all the electrons."}, "notes": ["A Bader charge is not an oxidation state: in a salt it's usually smaller, and in an alloy it also counts how the atoms share the space.", "Our own script averages the atoms' charges, and gives any maximum of the density on a bond between two like atoms of a non-metal or metalloid to those atoms.", "Electrons between the atoms, as in an electride, count as an atom's unless the density has a maximum there.", "The remaining notes are on the crystal's structure and ground state.", "r²SCAN+U+rVV10 can choose the wrong magnetic order, or give one to a crystal that really has none."], "caution": "The crystal's structure or ground state is in some doubt; see the notes after the results.", "structure": {"cell": {"a": 10.73}, "sites": [["Rb", "8c", 0.25, 0.25, 0.25], ["Na", "4a", 0, 0, 0], ["Mn", "4b", 0.5, 0.5, 0.5], ["Br", "24e", 0.2612, 0, 0]], "relaxed_in": "r²SCAN+U+rVV10 (U = 1.7 eV on Mn)", "starting_structure": "a calculated one from the Alexandria database"}, "values": {"mean_charges_e": {"Rb": 0.88, "Na": 0.86, "Mn": 1.44, "Br": -0.68}, "mean_basin_volumes_Å3": {"Rb": 30.2, "Na": 8.6, "Mn": 10.6, "Br": 38.2}}, "ground_state": {"method": "r²SCAN+U+rVV10", "program": "our DFT code", "energy_above_hull_meV_per_atom": 49, "magnetic_order": "ferromagnetic"}, "notes_on_the_results": {"notes": ["The remaining notes are on the crystal's structure and ground state.", "The Mn ions lie on a symmetry axis and, by a rough count from the net moment, may have their d level partly filled. Uniform strains that split it led to no clearly lower state, but no run started from a Jahn–Teller distortion that alternates from ion to ion. So r²SCAN+U+rVV10 could have missed a gap that needs such a distortion, or an order of the orbitals or charges.", "The crystal comes out as a metal with its U, which suits insulators: a U favours moments, and an order of charges or orbitals that would open a gap can be missed."]}, "run_times": {"this_property": ["Our DFT code, r²SCAN+U+rVV10 single point with Bader charges (10 atoms, 8×8×8 k-mesh, spin-polarised): 12 s on 16 vCPUs (AMD EPYC)."]}}